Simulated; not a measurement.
{"formula": "Ba2ZrO4", "space_group": "I4/mmm", "property": "point defect", "of": {"defect": "Al on Zr's site"}, "method": {"name": "r²SCAN supercell at one k-point, searched from several starting structures in PBEsol, relaxed in VASP, given its energies by single points in our DFT code, corrected for its size, and set against HSE06's band edges", "program": "VASP 6.6.1 for the supercells' structures, with our DFT code for their energies, our DFT code for the band edges and the permittivity, and pydefect 0.10.1 for the correction", "known_error": "Twenty-four acceptors' levels were 0.26 eV from measured ones on average, and mostly too deep, and localised holes were up to 0.8 eV too deep; formation energies were 0.5 eV off for Schottky and Frenkel pairs, nearly all in halides, and a like calculation of neutral oxygen vacancies was 0.8 eV off. All those tests but the oxygen vacancies' had VASP's energies for the supercells, and not our DFT code's. The cells weren't relaxed again in our DFT code, which would usually change the energies only slightly. A capture's relaxation and emission peak are more sensitive to that."}, "notes": ["Charges from +1 to −1 were calculated, in a supercell of 63 atoms whose images lie 11.2 Å apart. There, at one mean-value k-point, away from Γ, VASP relaxed seven defect structures with PBEsol, and then, with r²SCAN, the best at each charge that the defect held. A relaxation stops, often at its first step in the second functional, once it is predicted to gain under 4 meV more in the first or 8 meV in the second, and that gain is counted. One that runs out of steps may have up to 50 meV left. The size correction (after Kumagai and Oba) uses a static permittivity of 20 to 44 by axis.", "Each charge's spin was chosen in PBEsol, at a k-point that splits degenerate levels, so a higher one may be the true one. Only the nearest neighbours are listed, so longer bonds may be left out. HSE06 often makes so wide a gap too narrow, by a few tenths of an eV or, in the widest, by over 2 eV, so levels may lie further from one edge or both than is given, and one just inside the true gap may be missed. The edges' error also passes into the formation energies of charged states, and of those with a shallow or localised carrier.", "The remaining notes are on the crystal's structure and ground state.", "The gap in r²SCAN is typically 20 to 30% too narrow, by our tests."], "caution": "Some of these results are doubtful; see the notes after them.", "values": {"host_band_gap_eV": 4.6, "stable_charges": [0, -1], "further_charges_may_be_stable": true, "transition_levels": [{"charges": "0/-1", "above_valence_band_eV": 1.08, "below_conduction_band_eV": 3.52, "kind": "hole localised at the defect"}], "formation_energy_with_fermi_level_at_valence_band_top_eV": {"0": 1.44, "-1": 2.53}, "formation_energy_with_fermi_level_in_mid_gap_eV": 0.22, "growth_for_these_energies": {"favours_the_defect": "most", "chemical_potentials_from_elements_at_0_K_eV": {"Al": -7.24, "Zr": -10.16}, "in_equilibrium_with": ["O₂ gas at 1000 K and 1 bar", "solid Ba₄Al₂O₇ from the Materials Project"]}, "unpaired_electrons": {"0": 1, "-1": 0}, "capture_of_a_carrier": {"charge_before": 0, "captures": "electron", "zero_phonon_line_eV": 3.52, "relaxation_energy_eV": 0.97, "mean_phonon_energy_meV": 50, "huang_rhys_factor": 19.4, "classical_barrier_to_nonradiative_capture_eV": 1.67, "emission_peak_if_radiative_eV": 2.55, "emission_width_at_300_K_eV": 0.6}}, "structure": {"cell": {"a": 4.196, "c": 13.474}, "sites": [["Ba", "4e", 0, 0, 0.3527], ["Zr", "2a", 0, 0, 0], ["O", "4c", 0, 0.5, 0], ["O", "4e", 0, 0, 0.1572]], "relaxed_in": "r²SCAN", "starting_structure": "a calculated one from the Materials Project"}, "ground_state": {"method": "r²SCAN", "program": "our DFT code", "energy_above_hull_meV_per_atom": 0, "magnetic_order": "none"}, "notes_on_the_results": {"notes": ["Aligned by the mean electrostatic potential, HSE06's valence-band top lies 0.74 eV below r²SCAN's, and its conduction-band bottom 0.24 eV above r²SCAN's, whose gap is 3.63 eV with the supercell's settings. Unless it is said below, a deep level stays put while those edges move, so its depth changes by that edge's shift.", "The formation energies and levels are from single points in our DFT code with r²SCAN, at the same k-point, on the structures that VASP relaxed: the perfect cell's and the defect's at charges of +1, 0 and −1, and also as the trapped hole distorts it. The elements' energies are our DFT code's too, as the chemical potentials are. The structures, the spins, the orbitals that decide which states count and the relaxation that follows a capture are VASP's. So are r²SCAN's own gap and band edges above, and the energy by which the perfect crystal traps a carrier, which therefore compares only roughly with the energies here.", "At the level (0/−1) the hole is localised on a single O (one with 1 Al and 5 Ba neighbours). Its energy is taken from the orbital that it empties, in the distorted cell with that orbital filled, since r²SCAN would spread it out, and moves with the valence-band top from r²SCAN to HSE06.", "At a charge of −1, it has 6 O at 1.97 to 2.03 Å, where Zr had 6 O at 2.10 Å. At a charge of +1, with two unpaired electrons and 64% of the atoms' spin on six O, it has 6 O at 1.92 to 2.00 Å, where Zr had 6 O at 2.10 Å. At a charge of 0 the defect has the localised hole. 69% of its orbital is on one O, with 20% in all on two more O nearby. The first O's bond to Al, of 1.97 Å, shortens by 0.03 Å, and its 5 bonds to Ba, of 2.74 to 2.88 Å, lengthen by between 0.09 and 0.21 Å.", "At a charge of 0 the defect can capture an electron from the conduction-band bottom, which frees 3.52 eV. The atoms then move, by 2.9 amu^½ Å in mass-weighted distance, and give 0.97 eV to phonons, so the emission peaks at 2.55 eV. Of that relaxation, 0.38 eV is the correction for the cell's size, mostly for the ions' polarisation beyond it. The motion and its forces are only those within the cell. By the forces that set off that motion, the phonons' mean energy is 50 meV, and so the Huang–Rhys factor is 19. That makes the band 0.52 eV wide at half its height in the cold, and 0.60 eV at 300 K. The two states' parabolas cross 1.7 eV up, which is the classical barrier to capture without light. Any error in HSE06's gap passes into these energies. Stiff modes rule the phonons' mean energy, so the Huang–Rhys factor is a lower bound. In our tests in GaN, this method's emission peaks were 0.15 to 0.9 eV too low.", "At a charge of +1, but for the move of the valence-band top to HSE06's, holes are bound hardly more deeply than in the perfect crystal, if at all, and may lie on the host. So that charge isn't counted. By this method a hole also traps itself in the perfect crystal, by 0.50 eV, so no more than the rest of its depth binds it to the defect. Whether a charge more positive than 0 is stable isn't known, since that turns on an energy that this method can't give.", "These numbers aren't settled, and are only for information. With the Fermi level at the valence-band top, the formation energy came out at 0.75 eV at a charge of +1. Counted from the valence-band top, the runs put the level (+1/0) at 0.69 eV.", "O₂ is taken as no richer than at 1000 K and 1 bar, and all else is at 0 K. With the Fermi level less than 2.08 eV below the conduction-band bottom its energy is below zero, so it would form until it had pushed the Fermi level back."]}, "run_times": {"this_property": ["Our DFT code, r²SCAN single point, 6 runs: from 6 s (7 atoms, 72 k-points) to 39 s (63 atoms, 1 k-point, spin-polarised) on 4 vCPUs, summing to 2.4 min.", "Our DFT code, HSE06 single point with band energies (7 atoms, 75 k-points, bands at 3 k-points): 19 s on 16 vCPUs (AMD EPYC).", "Our DFT code, r²SCAN single point with band energies, 2 runs (7 atoms, 147 k-points): 5 s (bands at 19 k-points) and 6 s (bands at 4 k-points) on 4 vCPUs.", "Our DFT code, r²SCAN DFPT Γ-point phonons, permittivity and Born charges with their ground state (7 atoms, 72 k-points, 72-point k-mesh for the density and further k-points of its own for the field's response): 48 s on 4 vCPUs (Intel Xeon Platinum 8259CL).", "pydefect, finite-size charge corrections, 15 runs: 2 to 4 s each on 4 vCPUs (AMD EPYC), summing to 37 s.", "Its runs, timed or not, include those on the perfect crystal, and any on an element, but not those behind its hull of competing phases."]}}